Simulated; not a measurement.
{"formula": "PtCrO4", "space_group": "I4_1md", "property": "plasma frequency and Fermi velocity", "method": {"name": "r²SCAN", "program": "The DFT code and BoltzTraP2 26.3.1", "known_error": "In our tests on 28 metals, its plasma frequencies missed the measured ones by 13% in the median and were mostly too high, most of all in the magnets Fe and FeSn, at 1.7 and 2.6 times the measured."}, "notes": ["BoltzTraP2 interpolated the bands from 163 irreducible k-points. The sums over the Fermi surface are at 300 K, without spin–orbit coupling. The plasma frequency is Drude's, unscreened. All electrons are taken to have one mean free path λ, which isn't calculated. Correlations that make electrons heavier are left out.", "These are the figures of the magnetic order that is given, and can change much with that order.", "The remaining notes are on the crystal's structure and ground state.", "Without a U, r²SCAN can turn an insulating oxide or halide with moments into a metal.", "r²SCAN can give a metal moments that are too large, or that the real one lacks, and can choose the wrong order."], "structure": {"cell": {"a": 6.335, "c": 6.086}, "sites": [["Pt", "4a", 0, 0, 0], ["Cr", "4a", 0, 0, 0.4927], ["O", "8b", 0, 0.3031, 0.5043], ["O", "8b", 0, 0.3096, 0.99]], "relaxed_in": "r²SCAN", "starting_structure": "a calculated one, made by putting other elements into a structure from the Materials Project or the Crystallography Open Database and relaxing it with the learned potential PET-OMat"}, "values": {"plasma_frequency_eV": 2.15, "rms_fermi_velocity_1e5_m_per_s": 2.43, "resistivity_times_mean_free_path_1e-16_ohm_m2": 27.2, "lowest_plasma_frequency_eV": 2.13, "highest_plasma_frequency_eV": 2.18, "resistivity_times_mean_free_path_along_best_axis_1e-16_ohm_m2": 21.1, "resistivity_times_mean_free_path_along_worst_axis_1e-16_ohm_m2": 31.8, "spin_polarisation_of_current_percent": 100}, "ground_state": {"method": "r²SCAN", "program": "dft", "energy_above_hull_meV_per_atom": 0, "magnetic_order": "ferromagnetic"}, "notes_on_the_results": {"notes": ["The plasma frequency is 2.13 eV in the ab plane and 2.18 along c, with a root mean square of 2.15.", "The resistivity times λ is 31.8 × 10⁻¹⁶ Ω m² in the ab plane and 21.1 along c, with a harmonic mean of 27.2.", "The mean plasma frequency is 2.15 eV for the majority spin and 0.00 eV for the minority spin, which add in squares. In these sums the two spins have 0.30 and 0.00 states per eV and atom. With one relaxation time, the current's spin polarisation is 100%, in favour of the majority spin."]}, "run_times": {"this_property": ["r²SCAN single point with band energies, 3 runs (12 atoms, 768 k-points, spin-polarised): from 23 s (bands at 66 k-points) to 36 s (bands at 320 k-points) on 16 vCPUs (AMD EPYC), summing to 85 s.", "BoltzTraP2, band interpolation and Boltzmann transport, 2 runs (12 atoms, 6 bands): 5 s (66 irreducible k-points) and 6 s (163 irreducible k-points) on 4 vCPUs (AMD EPYC).", "Together these used 23 vCPU-minutes."]}}